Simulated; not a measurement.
{"material": "amorphous SiO₂/largely crystalline HfO₂ with an oxide layer of 75% Sr and 25% Al", "family": "dipole layers between amorphous silica and largely crystalline hafnia", "design": {"dopant": "Al", "codopant": "Sr", "share": 75}, "added_cations_1e14_per_cm2": {"Al": 1.81, "Sr": 5.44}, "method": "Learned potentials made this structure. NEP89 quenched the two films, and PET-MAD relaxed them, and then, with every mass set to 25 u, melted the middle of the stack at 5000 K, held it at 3200 K for 4.5 ps, cooled it to 1400 K in 9 ps and then to 100 K, and relaxed it. r²SCAN at 500 eV (PAW, Γ point, dipole correction) then relaxed it for up to 12 steps, towards 0.12 eV/Å. Atoms tagged 0 stayed where the potentials put them, and those tagged 2 moved as one body. The undoped stacks' and crystalline oxides' values were calculated beforehand in the DFT code, with the same PAW files. A threshold shift is the vacuum step of a blank, which is the same stack with a layer of HfO₂, less this stack's.", "check_against_measurements": "This method missed its check: for six elements, differences between mean shifts were 0.32 V off, where 0.25 was allowed and predicting no change gives 0.44. That supports a large change's direction, and not its size. The other quantities are unchecked. Measured with Al alone, in other stacks: +40 mV for each 10¹⁴/cm² (Suarez-Segovia et al., IEEE Electron Device Letters), and +0.12 V for 0.56 nm of its oxide (Zheng et al., IEEE Transactions on Electron Devices, 2022). Measured with Sr alone, in other stacks: the most negative of five caps of unknown dose (Kirsch et al., Applied Physics Letters, 2008), whose shifts were 0.25 to 0.6 V in size (Sivasubramani et al., VLSI Symposium 2007).", "limits": "There is no silicon channel, gate metal or fixed charge, and the layer was put at the interface by hand. The potentials have no explicit long-range electrostatics. PET-MAD's energies favour large dipoles more than r²SCAN's do, so it probably exaggerates differences between layers. The slab's free faces can set its gap. The melt's height is fixed by an assumed volume for each oxide, which the added thickness mostly repeats.", "note": "This is one small glass. Its step scatters from glass to glass by 0.6 to 1.2 V, depending on the layer, so only the mean of many is a prediction. A state's shares are as the DFT code divides it among the atoms, and another division would give other shares.", "zero_of_the_shifts": "The blank only adds HfO₂ to HfO₂, which should shift nothing, yet its vacuum step lies 0.26 ± 0.05 V from that of the stack with no layer, for an unknown cause. So the zero of these shifts is unsure by about that much, and those from the blank were mostly more negative than the measured ones.", "threshold_shift_of_all_cells_V": {"mean": -0.864, "standard_error": 0.083, "cells": 128, "mean_from_the_stack_with_no_layer": -0.599}, "r2SCAN": {"vacuum_step_hafnia_less_silica_eV": -0.057, "slab_gap_eV": 4.058, "highest_filled_state_shares": {"Si": 0.0, "O": 0.95, "Hf": 0.05, "Sr": 0.0, "Al": 0.0}, "lowest_empty_state_shares": {"Si": 0.2, "O": 0.69, "Hf": 0.01, "Sr": 0.09, "Al": 0.01}, "threshold_shift_V": -1.451, "largest_force_left_eV_per_angstrom": 0.09, "dopants": {"Al": {"effective_coordination_number": 3.98, "oxygen_bond_angstrom": 1.754, "share_of_its_oxygens_on_Si": 0.5, "share_of_its_oxygens_on_Hf": 0.5}, "Sr": {"effective_coordination_number": 5.44, "oxygen_bond_angstrom": 2.57, "share_of_its_oxygens_on_Si": 0.53, "share_of_its_oxygens_on_Hf": 0.6}}, "Si_O_Si_bridges": 41, "oxygens_on_one_Si": 14, "O_O_bonds": 0}, "structure_from_the_learned_potentials": {"cell_angstrom": [10.5, 10.5, 29.0], "elements": "Si O O O O O O Si O Si O O Si O Si Si O O O O O O O Si O Si Si Si O Si O O Si O Si O O O Si Si O O O O O O Si Si O O O O O O Si Si O O O O O Si Si O O O O Si O Si O Si O Hf Hf O Hf Hf Hf O O Hf Hf O O Hf Hf O Hf O O O O O O O Hf O Hf Hf O O O Hf O O O O O O Hf O O Hf O O O Hf O O O Hf O O O Hf O Hf O O O O O O O Hf Hf O Hf Hf O O O O Sr O O O O Sr Sr O Sr O Sr Al Sr Al O O O", "tags": "00010101010100010110011010101001110000010110100111100011001011001011111012222121222122121121212221111221221122111111122222211221112121211221211111111111111111111", "positions_angstrom": [[4.192, 7.309, 6.273], [10.113, 2.678, 6.949], [5.676, 0.878, 5.151], [4.531, 5.443, 12.165], [7.445, 2.252, 6.657], [5.724, 9.523, 12.658], [2.158, 2.069, 6.428], [5.516, 9.946, 11.09], [2.629, 6.923, 6.046], [2.636, 2.495, 13.905], [1.363, 6.406, 8.374], [2.3, 5.936, 10.776], [7.486, 5.762, 8.608], [6.693, 7.176, 8.495], [5.198, 10.013, 5.97], [8.322, 0.272, 9.812], [8.448, 8.192, 6.407], [7.71, 5.318, 10.136], [8.162, 7.495, 14.476], [10.499, 6.681, 6.006], [5.989, 3.708, 5.284], [3.585, 3.591, 10.213], [0.31, 7.789, 10.263], [3.377, 1.341, 7.224], [9.527, 10.29, 10.852], [1.363, 6.176, 6.746], [10.48, 8.972, 11.329], [5.959, 2.256, 6.034], [6.405, 3.798, 13.063], [1.162, 3.162, 7.11], [6.44, 9.789, 6.992], [8.622, 3.153, 11.443], [0.944, 6.323, 9.932], [1.358, 9.631, 11.82], [8.837, 1.728, 7.254], [5.156, 6.067, 5.914], [8.263, 9.516, 8.81], [6.666, 4.734, 7.654], [5.213, 7.354, 9.111], [8.944, 4.719, 11.037], [4.788, 8.552, 5.367], [5.322, 7.827, 14.491], [4.731, 5.947, 9.727], [4.737, 2.256, 7.134], [6.863, 0.268, 10.584], [1.644, 3.34, 8.665], [6.424, 5.077, 6.06], [8.03, 3.628, 12.981], [8.74, 2.798, 14.091], [1.148, 3.029, 14.036], [8.55, 5.215, 12.572], [8.926, 6.031, 7.924], [8.643, 1.626, 8.862], [3.774, 10.405, 6.64], [3.735, 5.132, 10.724], [4.877, 4.316, 13.372], [4.245, 7.67, 7.871], [7.83, 5.786, 5.559], [5.405, 8.474, 10.302], [1.404, 4.589, 6.423], [10.214, 9.434, 14.786], [9.662, 7.977, 14.221], [8.938, 6.659, 6.414], [8.978, 0.225, 6.642], [2.543, 0.976, 13.341], [2.813, 1.052, 8.721], [10.339, 5.19, 10.401], [2.495, 2.422, 9.688], [1.747, 1.772, 10.929], [5.398, 9.435, 14.316], [4.131, 0.201, 10.988], [8.029, 9.513, 7.2], [9.452, 2.646, 18.889], [9.566, 1.5, 23.422], [4.318, 9.333, 22.321], [0.819, 7.894, 23.845], [6.066, 1.498, 23.422], [3.297, 0.842, 16.455], [9.566, 6.749, 23.421], [4.286, 9.483, 20.154], [2.568, 8.216, 22.028], [7.815, 9.336, 22.324], [2.567, 6.746, 23.418], [9.792, 4.834, 17.366], [0.813, 5.453, 23.788], [0.817, 4.082, 22.319], [8.752, 8.068, 18.762], [7.812, 5.456, 23.794], [2.422, 0.072, 19.758], [1.326, 0.758, 15.935], [7.818, 2.648, 23.848], [3.939, 1.618, 19.946], [6.067, 2.968, 22.033], [8.062, 1.751, 16.759], [7.818, 7.897, 23.849], [4.316, 7.894, 23.847], [7.815, 4.086, 22.322], [0.832, 4.232, 20.237], [5.52, 0.531, 19.737], [7.019, 0.092, 16.817], [7.439, 1.114, 19.306], [2.567, 2.966, 22.027], [4.314, 2.645, 23.847], [0.612, 9.48, 16.681], [7.812, 0.207, 23.797], [9.555, 0.247, 21.837], [0.272, 6.846, 14.643], [3.494, 2.558, 15.318], [0.819, 2.644, 23.846], [2.562, 0.242, 21.836], [0.544, 6.279, 16.653], [4.919, 5.658, 17.702], [0.822, 9.471, 20.228], [3.613, 4.4, 16.691], [1.826, 7.855, 16.779], [2.142, 5.286, 15.736], [7.798, 4.173, 20.209], [0.817, 9.332, 22.32], [9.565, 8.221, 22.033], [6.062, 0.246, 21.837], [0.813, 0.204, 23.79], [4.316, 4.084, 22.32], [2.563, 5.492, 21.835], [4.268, 4.293, 20.181], [3.122, 2.596, 17.692], [6.067, 6.746, 23.421], [6.061, 5.495, 21.835], [2.556, 3.304, 19.513], [1.157, 1.606, 19.7], [9.797, 10.162, 18.078], [4.317, 0.203, 23.792], [2.32, 4.923, 18.25], [6.068, 8.219, 22.033], [3.728, 3.27, 12.955], [9.554, 5.496, 21.836], [6.045, 5.024, 19.348], [9.584, 4.857, 19.422], [9.566, 2.97, 22.033], [2.567, 1.497, 23.42], [9.639, 0.718, 19.745], [4.316, 5.452, 23.791], [8.226, 9.377, 20.192], [7.618, 6.382, 18.856], [10.373, 6.735, 19.17], [10.42, 1.108, 13.244], [4.787, 5.0, 14.824], [9.714, 7.846, 16.909], [6.376, 3.544, 18.125], [6.658, 10.218, 14.946], [6.732, 6.723, 16.3], [6.834, 7.12, 12.577], [2.449, 10.102, 17.842], [2.247, 6.85, 19.721], [7.255, 8.798, 17.55], [2.91, 7.208, 14.539], [2.567, 0.419, 11.708], [10.249, 2.782, 16.137], [7.776, 2.553, 18.318], [4.062, 10.026, 15.031], [5.235, 0.499, 17.634], [9.646, 8.263, 12.532]]}, "structure_after_r2SCAN": {"cell_angstrom": [10.5, 10.5, 29.0], "elements": "Si O O O O O O Si O Si O O Si O Si Si O O O O O O O Si O Si Si Si O Si O O Si O Si O O O Si Si O O O O O O Si Si O O O O O O Si Si O O O O O Si Si O O O O Si O Si O Si O Hf Hf O Hf Hf Hf O O Hf Hf O O Hf Hf O Hf O O O O O O O Hf O Hf Hf O O O Hf O O O O O O Hf O O Hf O O O Hf O O O Hf O O O Hf O Hf O O O O O O O Hf Hf O Hf Hf O O O O Sr O O O O Sr Sr O Sr O Sr Al Sr Al O O O", "tags": "00010101010100010110011010101001110000010110100111100011001011001011111012222121222122121121212221111221221122111111122222211221112121211221211111111111111111111", "positions_angstrom": [[4.192, 7.309, 6.273], [10.113, 2.678, 6.949], [5.676, 0.878, 5.151], [4.574, 5.404, 12.139], [7.445, 2.252, 6.657], [5.734, 9.494, 12.633], [2.158, 2.069, 6.428], [5.536, 9.939, 11.08], [2.629, 6.923, 6.046], [2.74, 2.43, 13.882], [1.363, 6.406, 8.374], [2.318, 5.907, 10.769], [7.486, 5.762, 8.608], [6.693, 7.176, 8.495], [5.198, 10.013, 5.97], [8.341, 0.268, 9.82], [8.448, 8.192, 6.407], [7.728, 5.326, 10.135], [8.25, 7.401, 14.462], [10.499, 6.681, 6.006], [5.989, 3.708, 5.284], [3.61, 3.577, 10.184], [0.329, 7.76, 10.261], [3.377, 1.341, 7.224], [9.545, 10.254, 10.838], [1.363, 6.176, 6.746], [10.511, 8.952, 11.323], [5.959, 2.256, 6.034], [6.477, 3.784, 13.052], [1.162, 3.162, 7.11], [6.44, 9.789, 6.992], [8.626, 3.126, 11.373], [0.961, 6.298, 9.934], [1.392, 9.623, 11.781], [8.837, 1.728, 7.254], [5.156, 6.067, 5.914], [8.263, 9.516, 8.81], [6.666, 4.734, 7.654], [5.213, 7.354, 9.111], [8.968, 4.69, 11.008], [4.788, 8.552, 5.367], [5.418, 7.757, 14.434], [4.732, 5.939, 9.704], [4.737, 2.256, 7.134], [6.887, 0.259, 10.589], [1.644, 3.34, 8.665], [6.424, 5.077, 6.06], [8.097, 3.568, 12.942], [8.823, 2.713, 14.021], [1.251, 2.952, 14.032], [8.632, 5.159, 12.558], [8.926, 6.031, 7.924], [8.643, 1.626, 8.862], [3.774, 10.405, 6.64], [3.76, 5.114, 10.713], [4.94, 4.282, 13.347], [4.245, 7.67, 7.871], [7.83, 5.786, 5.559], [5.406, 8.479, 10.278], [1.404, 4.589, 6.423], [10.273, 9.359, 14.784], [9.746, 7.899, 14.221], [8.938, 6.659, 6.414], [8.978, 0.225, 6.642], [2.651, 0.917, 13.303], [2.813, 1.052, 8.721], [10.356, 5.157, 10.356], [2.503, 2.423, 9.688], [1.767, 1.764, 10.926], [5.442, 9.367, 14.291], [4.168, 0.213, 10.936], [8.029, 9.513, 7.2], [9.488, 2.582, 18.815], [9.612, 1.404, 23.35], [4.364, 9.237, 22.249], [0.865, 7.798, 23.773], [6.113, 1.402, 23.35], [3.368, 0.762, 16.421], [9.612, 6.653, 23.348], [4.323, 9.382, 20.073], [2.614, 8.121, 21.956], [7.862, 9.24, 22.252], [2.614, 6.65, 23.346], [9.822, 4.756, 17.297], [0.86, 5.358, 23.715], [0.863, 3.987, 22.247], [8.841, 7.982, 18.711], [7.858, 5.36, 23.722], [2.456, -0.024, 19.7], [1.397, 0.67, 15.859], [7.864, 2.552, 23.776], [3.986, 1.522, 19.879], [6.113, 2.873, 21.96], [8.121, 1.684, 16.689], [7.864, 7.802, 23.776], [4.362, 7.798, 23.774], [7.862, 3.99, 22.25], [0.863, 4.124, 20.17], [5.559, 0.431, 19.676], [7.096, 0.017, 16.789], [7.472, 1.04, 19.205], [2.613, 2.87, 21.955], [4.361, 2.549, 23.774], [0.697, 9.4, 16.668], [7.858, 0.111, 23.724], [9.601, 0.151, 21.765], [0.374, 6.788, 14.628], [3.616, 2.472, 15.279], [0.866, 2.549, 23.774], [2.609, 0.146, 21.764], [0.626, 6.191, 16.672], [4.948, 5.627, 17.688], [0.885, 9.34, 20.148], [3.676, 4.322, 16.67], [1.917, 7.76, 16.796], [2.209, 5.196, 15.709], [7.828, 4.062, 20.132], [0.864, 9.237, 22.248], [9.612, 8.125, 21.961], [6.108, 0.15, 21.764], [0.86, 0.108, 23.717], [4.363, 3.988, 22.247], [2.61, 5.396, 21.763], [4.326, 4.195, 20.107], [3.146, 2.51, 17.639], [6.113, 6.65, 23.349], [6.107, 5.399, 21.762], [2.593, 3.211, 19.47], [1.19, 1.506, 19.64], [9.856, 10.101, 18.019], [4.364, 0.107, 23.72], [2.359, 4.832, 18.204], [6.114, 8.123, 21.961], [3.817, 3.213, 12.924], [9.601, 5.4, 21.763], [6.096, 4.949, 19.295], [9.628, 4.76, 19.359], [9.613, 2.874, 21.961], [2.613, 1.401, 23.347], [9.662, 0.651, 19.684], [4.363, 5.356, 23.719], [8.277, 9.308, 20.117], [7.705, 6.306, 18.827], [10.486, 6.624, 19.049], [10.534, 0.983, 13.342], [4.832, 4.959, 14.801], [9.805, 7.772, 16.861], [6.43, 3.512, 18.015], [6.701, 10.15, 14.921], [6.801, 6.628, 16.274], [6.94, 7.107, 12.564], [2.495, 10.025, 17.781], [2.382, 6.809, 19.628], [7.36, 8.711, 17.486], [3.002, 7.131, 14.57], [2.609, 0.401, 11.667], [10.328, 2.708, 16.13], [7.812, 2.499, 18.241], [4.093, 9.915, 15.002], [5.284, 0.402, 17.57], [9.704, 8.234, 12.535]]}, "run_times": ["melt and quench of 2 cells with the learned potential PET-MAD, 64 runs (161 atoms): 2,512 to 5,317 s each on 4 vCPUs (AMD EPYC, Intel Xeon).", "r²SCAN relaxation, 128 runs (161 atoms): 124 to 1,238 s each on 16 vCPUs (AMD EPYC, Intel Xeon).", "HSE06 single point, 4 runs (161 atoms): 548 to 778 s each on 16 vCPUs (AMD EPYC, Intel Xeon)."]}